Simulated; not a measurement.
{"formula": "Cs2WSe4", "space_group": "Pnma", "property": "Bader charges", "method": {"name": "r²SCAN+rVV10, with Bader's analysis of the density", "program": "our DFT code", "known_error": "In our tests on over 100 crystals, our DFT code's and VASP's mean charges of an element differed by 0.01 e in the median, and by about 0.3 e at most, in perchlorates, where our DFT code's match a calculation with all the electrons."}, "notes": ["A Bader charge is not an oxidation state: in a salt it's usually smaller, and in an alloy it also counts how the atoms share the space.", "Our own script averages the atoms' charges, and gives any maximum of the density on a bond between two like atoms of a non-metal or metalloid to those atoms.", "The values leave out spin–orbit coupling.", "The remaining notes are on the crystal's structure and ground state.", "The gap in r²SCAN+rVV10 is typically 20 to 30% too narrow, by our tests."], "values": {"mean_charges_e": {"Cs": 0.81, "W": 1.48, "Se": -0.78}, "mean_basin_volumes_Å3": {"Cs": 38.1, "W": 17.3, "Se": 39.8}}, "structure": {"cell": {"a": 10.355, "b": 7.457, "c": 13.093}, "sites": [["Cs", "4c", 0.041, 0.25, 0.1624], ["Cs", "4c", 0.3403, 0.25, 0.8954], ["W", "4c", 0.249, 0.25, 0.5789], ["Se", "4c", 0.2087, 0.25, 0.405], ["Se", "4c", 0.4701, 0.25, 0.6114], ["Se", "8d", 0.1555, 0.5014, 0.6509]], "relaxed_in": "r²SCAN+rVV10", "starting_structure": "a calculated one from the Open Quantum Materials Database"}, "ground_state": {"method": "r²SCAN+rVV10", "program": "our DFT code", "energy_above_hull_meV_per_atom": 0, "magnetic_order": "none"}, "run_times": {"this_property": ["Our DFT code, r²SCAN+rVV10 single point with Bader charges (28 atoms, 54 k-points): 44 s on 16 vCPUs (AMD EPYC)."]}}